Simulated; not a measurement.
{"material": "rutile TiO₂ with 1 Y for Ti and 1 V for Ti in 8 formula units, in the lowest arrangement found, stress-free", "wanted": "its permittivity, soft modes and gap, as a capacitor's dielectric", "series": ["rutile TiO₂ with 1 M for Ti and 1 V for Ti in 8 formula units, in the lowest arrangement found, stress-free: M changes", "rutile TiO₂ with 1 Y for Ti in 8 formula units, made neutral, in the lowest arrangement found, stress-free: what makes it neutral changes", "rutile TiO₂ with 1 Y for Ti and 1 M for Ti in 8 formula units, in the lowest arrangement found, stress-free: M changes", "rutile TiO₂ with n times 1 Y for Ti and 1 V for Ti, in the lowest arrangement found, stress-free: the share changes"], "method": "Plane-wave PAW DFT in VASP 6.6.1 (a patched build, r10), at 0 K and without spin, in a neutral periodic cell, Ti₆YVO₁₆. It has a cutoff of 600 eV, mostly the GW potentials, a correction for Pulay stress, and 16 k-points, moved a quarter of a step off Γ. The learned potential PET-MAD relaxed all 4 distinct arrangements of the added and missing atoms. It then searched for distortions from 37 shaken starts, and PBEsol relaxed its lowest 3 minima and went on from the lowest. As the cell repeats, its added Y and V atoms form endless rows of sites under 4.7 Å apart. Each functional relaxed the atoms and the lattice itself, and went on downhill wherever a vibration at Γ was unstable, alone or with a strain, whose stiffness was taken from the learned potential. So only distortions with this cell's period were tried. Force constants are by central differences: along all 69 directions in PBEsol, and along the soft and polar ones (10 in r²SCAN+rVV10 and 14 in the LDA) in the others, with PBEsol's between the rest. Optical permittivities and Born charges are by perturbation theory, which VASP doesn't have for meta-GGAs. So each permittivity that is labelled r²SCAN+rVV10 has that functional's structure and forces, but PBEsol's optical part and Born charges on that structure. For fields of 1 MV/cm, the atoms are relaxed at fixed strain under the field's forces on their zero-field Born charges, with the symmetry that the field leaves. Gaps are on a finer mesh through Γ. A hybrid's is for the r²SCAN+rVV10 structure, as PBEsol's gap there plus the hybrid's change from it on a coarse mesh. The dielectric-dependent hybrid is PBE0 with its share of exact exchange set to 1 over PBEsol's mean optical permittivity there.", "definitions": "Permittivities are relative and at fixed strain, for one domain with classical ions at 0 K, and have no part from moving walls, hopping defects or carriers. a, b and c are the conventional axes of the ideal rutile structure, as this cell deforms them. Where it shears them, values along a, b and c are along the three perpendicular directions that lie nearest to them. A mean is a third of the trace. A numerical range is for every force constant being 0.1 eV/Å² stiffer or softer, and a permittivity is given as over a value where a direction that carries a dipole is too flat to resolve. The permittivity between two fields is the change in electric displacement over the change in field, each applied to the relaxed cell. An axis's soft mode is the lowest transverse vibration that gives at least a tenth of the ions' permittivity along it, or else the one that gives most. Where several give about a tenth, a slight change in the forces can change which that is. A negative frequency is an imaginary one. A polar distortion is one that allows a polarisation which the ions on their ideal sites wouldn't, and may be only a dopant's off-centring. Shifts are from the nearest ideal sites, less the anions' mean shift. Their polarisation has no part from the electrons, and includes that of the atoms that move around a dopant or vacancy, which isn't ferroelectricity. Space groups hold within 0.012 Å, and coordinations are Hoppe's effective ones. A cell's framework is the bonds of the cations on Ti's sites, up to 1.3 times each one's mean length. The cell counts as its phase while it keeps most of the ideal framework's bonds, gains few others, and keeps roughly its shape, so it may be tilted, distorted, or rebuilt around a dopant.", "known_errors": ["Against measurements, where the first method is judged by marks that were set beforehand. In these checks alone, a cell with any polar distortion counts as having a 1/ε of 0, since none of the measured crystals is ferroelectric.", "1/ε of rutile, anatase, SnO₂ and GeO₂ at room temperature, in r²SCAN+rVV10, PBEsol and the LDA: 7 values are off by a mean 27%, 31% and 21%, or with signs −23%, −31% and −19% (mark 20%). That misses.", "1/ε of rutile, titanates and BaZrO₃ under 50 K, in r²SCAN+rVV10, PBEsol and the LDA: 6 values are off by a mean 32%, 49% and 31%, or with signs −27%, −49% and −2.7% (mark 20%). That misses.", "1/ε between undoped oxides or their axes, in r²SCAN+rVV10, PBEsol and the LDA: 20 changes are off by 23%, 24% and 26% of their mean size (mark 50%); the sign is right in 20, 20 and 20 of 20 (mark 80%). That passes. Scored again afterwards, with each polar cell's own permittivity: 20 changes are off by 24%, 26% and 26% of their mean size; the sign is right in 20, 19 and 20 of 20.", "1/ε with doping or alloying, in rutile, perovskites and MgO, where Al in rutile has only a sign, in r²SCAN+rVV10, PBEsol and the LDA: 7 changes are off by 132%, 122% and 136% of their mean size (mark 50%); the sign is right in 8, 5 and 7 of 10 (mark 80%). That misses. Scored again afterwards, with each polar cell's own permittivity: 7 changes are off by 62%, 72% and 63% of their mean size; the sign is right in 8, 6 and 7 of 10.", "SrTiO₃'s permittivity between ±1 MV/cm at room temperature, from a fit that is probably extrapolated, and which of two directions in rutile a field lowers more, in r²SCAN+rVV10, PBEsol and the LDA: 1 value is off by 39%, 54% and 17%, or with signs 39%, 54% and 17% (mark 30%); the sign is right in 1, 1 and 1 of 1 (mark 100%). That misses.", "Undoped oxides' soft modes at room temperature, in r²SCAN+rVV10, PBEsol and the LDA: 11 values are off by a mean 17%, 27% and 15%, or with signs −14%, −27% and −9% (mark 15%). That misses.", "Undoped oxides' lattice constants at room temperature, in r²SCAN+rVV10, PBEsol and the LDA: 12 values are off by a mean 0.2%, 0.3% and 1.2%, or with signs −0.2%, −0.3% and −1.2% (mark 0.5%). That passes.", "Undoped oxides' optical permittivity, which for the first method is PBEsol's on its structure, in r²SCAN+rVV10, PBEsol and the LDA: 7 values are off by a mean 15%, 16% and 15%, or with signs 15%, 16% and 15% (mark 10%). That misses.", "Undoped oxides' gaps, mostly optical ones, in HSE06, the dielectric-dependent hybrid, r²SCAN+rVV10, PBEsol and the LDA: 18 values are off by a mean 8%, 6%, 29%, 42% and 40%, or with signs −2.6%, 3.0%, −29%, −42% and −40% (mark 10%); 11 changes are off by 38%, 20%, 38%, 48% and 43% of their mean size (mark 50%); the sign is right in 10, 11, 10, 9 and 10 of 11 (mark 80%). That passes.", "Undoped rutile TiO₂ is much too soft here. Its permittivity in r²SCAN+rVV10 is about 270 along a and 440 along c, against a measured 90 and 167 at room temperature, and 115 and 251 at 4 K (Samara and Peercy). So it probably turns polar too readily with strain or dopants. In PBEsol even the stress-free crystal distorts, by its vibration at (½, ½, ¼), which the real one doesn't.", "A ferroelectric cell's permittivity is that of one frozen domain. So a dopant or strain that makes it more polar can lower it here, and yet raise it at room temperature, by bringing the Curie point nearer. No such permittivity has a check against measurements.", "A finer k-mesh moved a soft mode's force constant by up to 0.1 eV/Å² in rutile, anatase and SrTiO₃, which is about 3% of a permittivity of 100, and 30% of one of 1,000. Equivalent axes can differ by as much. Four cases were repeated whole on finer meshes, which moved their gaps by under 1%.", "In the first 63 repeats in Quantum ESPRESSO, with other potentials, PBEsol's 1/ε differed by a median 3%. Soft crystals differed more: KTaO₃'s permittivity was about 330 here and 2,500 there, and BaO's 109 and 75.", "A doped cell is one arrangement, and not an average over them. So the arrangement, and the cell's shape, can decide the sign of a change, and of a trend with the share.", "The learned potential slightly favours polar forms. Of the first 135 cells that were searched again from another seed, two ended lower, by 1 and 4 meV per formula unit. "], "doubts": ["Some of these results are doubtful; see the notes after them."], "static_permittivity_along_a_b_c": {"r²SCAN+rVV10": [56.0, 56.0, 76.0], "PBEsol": [55.4, 55.4, 81.0], "LDA": [61.6, 61.6, 90.5]}, "mean_static_permittivity": {"r²SCAN+rVV10": 62.7, "PBEsol": 64.0, "LDA": 71.3}, "principal_static_permittivities": {"r²SCAN+rVV10": [22.4, 76.3, 89.2], "PBEsol": [21.6, 81.3, 88.9], "LDA": [25.1, 90.9, 97.8]}, "optical_permittivity_along_a_b_c": {"PBEsol on the r²SCAN+rVV10 structure": [6.25, 6.25, 6.99], "PBEsol": [6.15, 6.15, 6.92], "LDA": [6.46, 6.46, 7.23]}, "along c (the most polarisable axis in PBEsol)": {"static_permittivity's_numerical_range": {"r²SCAN+rVV10": [70.9, 82.7], "PBEsol": [75.0, 89.1], "LDA": [83.3, 100]}, "permittivity_between_fields_of_±1_MV_per_cm": {"r²SCAN+rVV10": 75.5, "PBEsol": 80.7, "LDA": 89.4}, "polarisation_gained_in_each_field_uC_per_cm2": {"r²SCAN+rVV10": [6.59, 6.61], "PBEsol": [7.23, 6.87], "LDA": [8.11, 7.55]}, "energy_stored_in_each_field_J_per_cm3": {"r²SCAN+rVV10": [3.27, 3.29], "PBEsol": [3.6, 3.37], "LDA": [4.05, 3.7]}}, "soft_mode_along_a_b_c_per_cm": {"r²SCAN+rVV10": [188, 188, 76], "PBEsol": [185, 185, 73], "LDA": [36, 36, 69]}, "its_share_of_the_ions'_permittivity": {"r²SCAN+rVV10": [0.62, 0.62, 0.41], "PBEsol": [0.64, 0.64, 0.39], "LDA": [0.14, 0.14, 0.44]}, "the_cell's_lowest_and_highest_optical_vibration_per_cm": {"PBEsol": [52, 853]}, "gap_eV": {"r²SCAN+rVV10": 2.25, "PBEsol": 1.94, "LDA": 1.83, "HSE06": 3.4, "dielectric-dependent hybrid": 3.28}, "dielectric-dependent_hybrid's_share_of_exact_exchange": 0.154, "space_group": {"r²SCAN+rVV10": "Cm, with a polar distortion", "PBEsol": "Cm, with a polar distortion", "LDA": "Cm, with a polar distortion"}, "a_b_c_A": {"r²SCAN+rVV10": [4.692, 4.692, 3.033], "PBEsol": [4.716, 4.716, 3.017], "LDA": [4.644, 4.644, 2.992]}, "angles_deg": {"r²SCAN+rVV10": [89.8, 90.2, 93.9], "PBEsol": [89.9, 90.1, 94.4], "LDA": [89.9, 90.1, 93.3]}, "volume_per_formula_unit_A3": {"r²SCAN+rVV10": 33.3, "PBEsol": 33.45, "LDA": 32.21}, "mean_polar_shift_of_Ti_along_a_b_c_A": {"r²SCAN+rVV10": [-0.003, 0.003, 0.005], "PBEsol": [0.003, -0.003, 0.001], "LDA": [-0.001, 0.001, -0.008]}, "polarisation_of_the_ions'_shifts_by_formal_charges_uC_per_cm2": {"r²SCAN+rVV10": 9.9, "PBEsol": 10.9, "LDA": 10.6}, "what_explains_them_in_r²SCAN+rVV10": {"by_element": {"Ti": {"mean_bond_A": 1.921, "shortest_bond_A": 1.814, "coordination": 5.2, "largest_shift_A": 0.36, "mean_PBEsol_born_charge_along_a_b_c_e": [5.61, 5.61, 6.58]}, "Y": {"mean_bond_A": 2.211, "shortest_bond_A": 2.183, "coordination": 6.0, "largest_shift_A": 0.06, "mean_PBEsol_born_charge_along_a_b_c_e": [4.32, 4.32, 5.27]}, "V": {"mean_bond_A": 1.764, "shortest_bond_A": 1.677, "coordination": 3.9, "largest_shift_A": 0.38, "mean_PBEsol_born_charge_along_a_b_c_e": [5.29, 5.29, 5.87]}, "O": {"largest_shift_A": 0.29, "mean_PBEsol_born_charge_along_a_b_c_e": [-2.71, -2.71, -3.16]}}, "framework's_bonds": {"ideal": 48, "lost": 1, "new": 0}, "valence_edge": {"over_the_mean_potential_at_the_oxygen_cores_eV": 122.73, "elements'_shares": {"O": 0.98}}, "conduction_edge": {"over_the_mean_potential_at_the_oxygen_cores_eV": 124.98, "elements'_shares": {"Ti": 0.48, "V": 0.41, "O": 0.09}}}, "changes": {"from": "rutile TiO₂, stress-free", "1000 over the mean static permittivity": {"r²SCAN+rVV10": 12.9, "PBEsol": 13.5, "LDA": 9.9, "methods_agree_on_the_sign": "yes"}, "the permittivity between fields of ±1 MV/cm along the most polarisable axis": {"r²SCAN+rVV10": -228.5, "PBEsol": -334.3, "LDA": -182.6, "methods_agree_on_the_sign": "yes"}, "the gap, in eV": {"r²SCAN+rVV10": 0.04, "PBEsol": 0.07, "LDA": -0.01, "HSE06": 0.0, "dielectric-dependent hybrid": 0.28, "methods_agree_on_the_sign": "too close to tell"}}, "r²SCAN+rVV10_structure": {"cell_A": [[4.528, 4.528, 0.0], [4.85, -4.85, -0.014], [-4.681, 0.152, -6.059]], "fractional_positions": {"Ti": "0.3805 0.8343 0.7611; 0.8698 0.4198 0.7397; 0.2475 0.2394 0.4950; 0.6245 0.1615 0.2489; 0.0100 0.9969 0.0199; 0.4873 0.4549 0.9747", "Y": "0.1252 0.6152 0.2505", "V": "0.7631 0.8119 0.5261", "O": "0.3688 0.1760 0.7377; 0.3704 0.5583 0.7408; 0.0577 0.7622 0.5414; 0.4837 0.7622 0.5414; 0.1211 0.2930 0.2423; 0.1270 0.9409 0.2539; 0.1854 0.4874 0.9599; 0.8717 0.0710 0.7434; 0.8769 0.6913 0.7538; 0.5503 0.2559 0.4900; 0.9396 0.2559 0.4900; 0.6145 0.4170 0.2290; 0.3091 0.9927 0.0065; 0.6974 0.9927 0.0065; 0.6438 0.8224 0.2875; 0.7745 0.4874 0.9599"}}, "notes_on_the_results": {"doubts": ["The functionals end in different forms of the rutile cell, whose framework's bonds number 47 in r²SCAN+rVV10, 44 in PBEsol and 47 in the LDA.", "In r²SCAN+rVV10, PBEsol and the LDA the cell is polar, so its permittivity may be a frozen ferroelectric's, and far from that at room temperature."]}, "run_times": ["a search with the learned potential PET-MAD, 3 runs (24 atoms): 75 to 124 s each on 16 vCPUs (AMD EPYC, Intel Xeon).", "PBEsol relaxation in VASP, 11 runs (24 atoms): 95 to 670 s each on 16 vCPUs (AMD EPYC, Intel Xeon).", "PBEsol forces on displaced atoms in VASP, 12 runs (24 atoms): 826 to 1,798 s each on 16 vCPUs (AMD EPYC, Intel Xeon).", "r²SCAN+rVV10 relaxation in VASP, 4 runs (24 atoms): 576 to 1,535 s each on 16 vCPUs (AMD EPYC).", "PBEsol permittivity and Born charges by perturbation theory in VASP, 3 runs (24 atoms): 697 to 1,379 s each on 16 vCPUs (AMD EPYC).", "r²SCAN+rVV10 forces on displaced atoms in VASP, 7 runs (24 atoms): 971 to 1,437 s each on 16 vCPUs (AMD EPYC, Intel Xeon).", "r²SCAN+rVV10 relaxation under constant forces in VASP, 2 runs (24 atoms): 1,612 to 1,659 s each on 16 vCPUs (AMD EPYC, Intel Xeon).", "r²SCAN+rVV10 levels on a fine mesh in VASP (24 atoms): 622 s on 16 vCPUs (Intel Xeon).", "PBEsol relaxation under constant forces in VASP, 2 runs (24 atoms): 263 to 284 s each on 16 vCPUs (Intel Xeon).", "PBEsol levels on a fine mesh in VASP, 4 runs (24 atoms): 324 to 500 s each on 16 vCPUs (AMD EPYC, Intel Xeon).", "LDA relaxation in VASP, 3 runs (24 atoms): 188 to 542 s each on 16 vCPUs (AMD EPYC, Intel Xeon).", "LDA forces on displaced atoms in VASP, 8 runs (24 atoms): 97 to 751 s each on 16 vCPUs (AMD EPYC, Intel Xeon).", "LDA permittivity and Born charges by perturbation theory in VASP (24 atoms): 1,926 s on 16 vCPUs (Intel Xeon).", "LDA relaxation under constant forces in VASP, 2 runs (24 atoms): 500 to 502 s each on 16 vCPUs (AMD EPYC).", "LDA levels on a fine mesh in VASP (24 atoms): 478 s on 16 vCPUs (Intel Xeon).", "HSE06 single point in VASP, 3 runs (24 atoms): 625 to 858 s each on 32 vCPUs (AMD EPYC).", "dielectric-dependent hybrid single point in VASP (24 atoms): 688 s on 32 vCPUs (AMD EPYC).", "a search with the learned potential PET-MAD (24 atoms): 146 s on 32 vCPUs (AMD EPYC)."]}